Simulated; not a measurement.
{"formula": "PbNb5Se8", "space_group": "C2/m", "property": "magnetic ordering temperature, exchange couplings and magnons", "method": {"name": "r²SCAN linear response, with a classical Monte Carlo", "program": "The DFT code and UppASD 6.0.2"}, "notes": ["The spins are turned slightly, with all the electrons free to relax, and the energy is mapped on E = −Σ J e·e over pairs of unit vectors, so a positive J favours parallel spins.", "The model leaves out anisotropy, which can hold a collinear order against a small gain.", "The Curie–Weiss temperature is much rougher than an ordering temperature, and can have the wrong sign where couplings compete.", "A coupling's neighbours are the number of such pairs that an atom of its first site has, on average.", "An element's sites are numbered as they come in the structure.", "The values leave out spin–orbit coupling."], "caution": "Some of these results are doubtful; see the notes after them.", "structure": {"cell": {"a": 18.684, "b": 3.468, "c": 9.39, "beta": 103.35}, "sites": [["Pb", "2a", 0, 0, 0], ["Nb", "2d", 0, 0.5, 0.5], ["Nb", "4i", 0.1404, 0, 0.5016], ["Nb", "4i", 0.2128, 0, 0.8727], ["Se", "4i", 0.0692, 0, 0.698], ["Se", "4i", 0.2599, 0, 0.34], ["Se", "4i", 0.3492, 0, 0.9921], ["Se", "4i", 0.4147, 0, 0.6898]], "relaxed_in": "r²SCAN", "starting_structure": "a calculated one from the Materials Project"}, "values": {"curie_temperature_K": null, "mean_field_temperature_K": null, "curie_weiss_temperature_K": 7.5, "model_keeps_the_order": false, "magnon_bandwidth_meV": null, "mean_spins_with_what_they_induce_μB": {"Nb3": 0.1}, "chief_couplings": [{"pair": "Nb3–Nb3", "distance_Å": 3.02, "neighbours": 2, "J_meV": 0.07}, {"pair": "Nb3–Nb3", "distance_Å": 3.47, "neighbours": 2, "J_meV": 0.26}, {"pair": "Nb3–Nb3", "distance_Å": 5.76, "neighbours": 2, "J_meV": 0.41}, {"pair": "Nb3–Nb3", "distance_Å": 6.94, "neighbours": 2, "J_meV": 0.26}, {"pair": "Nb3–Nb3", "distance_Å": 9.02, "neighbours": 2, "J_meV": 0.11}, {"pair": "Nb3–Nb3", "distance_Å": 11.74, "neighbours": 4, "J_meV": -0.01}, {"pair": "Nb3–Nb3", "distance_Å": 12.39, "neighbours": 2, "J_meV": -0.04}]}, "ground_state": {"method": "r²SCAN", "program": "dft", "energy_above_hull_meV_per_atom": 87, "magnetic_order": "ferromagnetic", "kind_of_order_is_decided_in_this_method": false}, "notes_on_the_results": {"notes": ["No d or f shell in it has a moment of over 0.25 μB, so the model takes the atoms with the largest moments for its spins. Such moments needn't act as rigid spins, so its temperatures may be far off.", "In this calculation it is a metal.", "All of one atom's couplings add up to: Nb3 +1.94 meV. The model fades them out between 12 and 24 Å, and each sum is of the faded ones, though the chief couplings are given whole.", "Cooled in UppASD, the model ends in another collinear order, 0.11 meV per spin below this order. That gain is 9.8% of the cooled state's energy. In that state the Nb3–Nb3 pairs at 11.74 Å that are parallel in this order have a mean cosine of −1.00, and the Nb3–Nb3 pairs at 12.73 Å that are parallel in this order have a mean cosine of −1.00.", "In a classical Monte Carlo (UppASD) the cooled state orders at 4.9 K, against 8.4 K in mean field. Since that state isn't the collinear order that was calculated, neither of its temperatures is given as a value. Couplings from small turns may not hold so far from the calculated order, so they suggest only that turning some spins would lower it. In one direction its order has next to no stiffness, since its layers or chains are hardly coupled or since couplings cancel, and a lone layer or chain of such spins never quite orders. So the Monte Carlo's figure is only an estimate: the temperature at which the order spreads across the finite sample that was simulated, or across one of its layers. Whether and where the real crystal orders would depend on its anisotropy and on quantum fluctuations, which are left out.", "The response is on a k-mesh of 400 points, with a smearing of 0.1 eV.", "A metal's distant couplings converge slowly. In our test on 142 metals of up to 16 atoms, by the force theorem, a k-mesh 1.5 times as fine, with the couplings faded out by 36 Å, changed the mean-field temperature by a median 1%. It changed those stiffnesses and magnon speeds that we would give as values by a median 3%, and one in ten by over 14%, and it reversed the order's stability against small turns in 9 of the metals.", "The remaining notes are on the crystal's structure and ground state.", "The magnetic order is undecided, since the lowest states are too close to rank with confidence. DFT often gives a metal weak moments that the real one lacks, so this one's may not be real."]}, "run_times": {"this_property": ["r²SCAN single point (14 atoms, 60 k-points, spin-polarised, light settings): 24 s on 4 vCPUs (AMD EPYC).", "r²SCAN single point with exchange couplings (14 atoms, 400 k-points, spin-polarised): 10 min on 16 vCPUs (Intel Xeon).", "UppASD, classical Heisenberg Monte Carlo temperature scan with the model's ground state (2 spins and 401 couplings per cell, supercells of some thousands of spins): 3.9 min on 2 vCPUs (AMD EPYC).", "Together these used 2.8 vCPU-hours."]}}